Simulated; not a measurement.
{"formula": "RbYMo2O8", "space_group": "P-3m1", "property": "refractive index and optical absorption", "method": {"name": "r²SCAN by independent particles, moved to HSE06's gap, without excitons, local fields, phonons or spin–orbit coupling", "program": "dft", "known_error": "In our tests on 54 crystals with direct gaps over 1.2 eV, it missed the refractive index measured below the gap by 3% on average, while Abbe numbers were about a quarter too high, and absorption near the edge was often only half the measured."}, "notes": ["The onsets share the error of HSE06's gap. In our tests on 35 oxides of early transition metals to which it gave over 4 eV, HSE06's gap was always wider than the measured one, mostly an edge of absorption, by 1.0 eV on average.", "The remaining notes are on the crystal's structure and ground state.", "In a wide-gap oxide of Ti, V, Nb, Ta, Mo or W, the gap in r²SCAN is typically 0 to 15% below the measured edge of absorption, by our tests."], "values": {"refractive_index_at_long_wavelengths": 1.78, "electronic_permittivity": 3.16, "refractive_index_at_589_nm": 1.81, "refractive_index_at_589_nm_by_polarisation": {"across c": 1.8, "along c": 1.84}, "birefringence_at_long_wavelengths": 0.043, "birefringence_at_589_nm": 0.044, "abbe_number": 31, "onset_of_direct_absorption_at_1_per_μm_eV": 5.64, "onset_above_band_gap_eV": 0.09, "onset_of_direct_absorption_at_10_per_μm_eV": 5.78, "direct_absorption_at_589_nm_per_μm": 0, "efficiency_of_an_ideal_solar_cell_0.5_μm_thick_by_direct_absorption_percent": 0.0}, "structure": {"cell": {"a": 5.971, "c": 7.714}, "sites": [["Rb", "1a", 0, 0, 0], ["Y", "1b", 0, 0, 0.5], ["Mo", "2d", "1/3", "2/3", 0.2455], ["O", "2d", "1/3", "2/3", 0.0224], ["O", "6i", 0.1704, 0.8296, 0.3201]], "relaxed_in": "r²SCAN", "starting_structure": "a calculated one from the Alexandria database"}, "ground_state": {"method": "r²SCAN", "program": "dft", "energy_above_hull_meV_per_atom": 28, "magnetic_order": "none"}, "notes_on_the_results": {"notes": ["Every transition is moved up by 1.05 eV, which makes the least direct gap 5.57 eV, as in HSE06. The band gap in HSE06 is 5.55 eV, and without phonons nothing is absorbed between the two.", "The transition across r²SCAN's least direct gap, at Γ, is forbidden or nearly so: its Kane energy 2|p|²/m is under 0.01 eV. The first transition at that point whose mean Kane energy is 1 eV or more lies 0.08 eV higher.", "The polarisations' onsets lie close together: their spread, from where one reaches 1 per μm to where all do, is 0.02 eV.", "Up to 13 eV, the mean ε₂, smoothed by 0.1 eV, has peaks of 6.3 at 6.3 eV, 3.6 at 8.2 eV, 3.9 at 9.7 eV and 3.1 at 11.0 eV.", "The remaining notes are on the crystal's structure and ground state.", "The crystal lies 28 meV per atom above another structure of this formula, one from the Materials Project in space group Pbcn."]}, "run_times": {"this_property": ["HSE06 single point with band energies (12 atoms, 36 k-points, bands at 3 k-points): 23 s on 16 vCPUs (Intel Xeon).", "r²SCAN single point with independent-particle optics (12 atoms, 100 k-points, 110 bands, k·p interpolation between the k-points): 93 s on 4 vCPUs (Intel Xeon).", "r²SCAN single point with independent-particle optics (12 atoms, 100 k-points, 1 k-point for the optics, 43 empty bands): 12 s on 4 vCPUs (Intel Xeon).", "Together these used 13 vCPU-minutes."]}}